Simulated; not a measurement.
{"formula": "Mn2Au3Al", "space_group": "Cmmm", "property": "Mössbauer parameters", "of": {"nucleus": "197Au"}, "method": {"name": "r²SCAN", "program": "dft", "known_error": "Those of linear gold(I) were 11 to 38% too small, and those of square-planar gold(III) up to 1.9 mm/s off, most of all where the measured one is near zero. These runs use the DFT code's usual PAW data, as the ground state did."}, "notes": ["The hyperfine field rests on the calculated magnetic order, leaves out its orbital and dipolar parts, which can be as large, and isn't given as a value. It has hardly been tested at this nucleus, and may be several times off.", "Spin–orbit coupling is left out, which can move the gradients at and beside Au. In our tests it moved some heavy elements' by next to nothing, and Bi's in Bi₂Se₃ by over half.", "The gradients are those of the magnetic state, whose order, uneven filling of the orbitals or slight distortion can give a site a gradient or an asymmetry that the structure's symmetry forbids.", "The line was fitted to shifts from −1.47 to +2.45 mm/s, so one outside that range may be further off.", "The remaining notes are on the crystal's structure and ground state.", "r²SCAN can give a metal moments that are too large, or that the real one lacks, and can choose the wrong order.", "r²SCAN's large moments on Mn made several metals' volumes over 5% too large in our tests."], "caution": "The crystal's structure or ground state is in some doubt; see the notes after the results.", "structure": {"cell": {"a": 4.443, "b": 13.379, "c": 6.58}, "sites": [["Mn", "2a", 0, 0, 0], ["Mn", "2d", 0, 0, 0.5], ["Mn", "4i", 0, 0.3338, 0], ["Au", "4l", 0, 0.5, 0.2518], ["Au", "8n", 0, 0.1703, 0.2621], ["Al", "4j", 0, 0.3385, 0.5]], "relaxed_in": "r²SCAN", "starting_structure": "a calculated one from the Alexandria database"}, "values": {"sites": {"Au1": {"isomer_shift_mm_per_s": null, "quadrupole_splitting_mm_per_s": -0.61, "Vzz_1e21_V_per_m2": -5.25, "asymmetry": 0.79, "Vzz_axis": "at 71° to its shortest bond (to Al)", "contact_hyperfine_field_T": null}, "Au2": {"isomer_shift_mm_per_s": null, "quadrupole_splitting_mm_per_s": -0.48, "Vzz_1e21_V_per_m2": -4.27, "asymmetry": 0.63, "Vzz_axis": "at 57° to its shortest bond (to Al)", "contact_hyperfine_field_T": null}}}, "ground_state": {"method": "r²SCAN", "program": "dft", "energy_above_hull_meV_per_atom": 22, "magnetic_order": "antiferromagnetic", "kind_of_order_is_decided_in_this_method": false}, "notes_on_the_results": {"notes": ["The parameters are for atoms at rest. Velocities are for the γ ray of 77.3 keV. The splitting has the sign of eQVzz, for the ground level's tabulated quadrupole moment Q of +547 mb (Stone, IAEA, INDC(NDS)-0833, 2021). A site's number counts its element's sites in the structure's order.", "At Au1 the isomer shift comes out as +3.83 mm/s.", "At Au1 the calculation gives a contact hyperfine field of zero.", "At Au2 the isomer shift comes out as +3.38 mm/s.", "At Au2 the calculation gives a contact hyperfine field of size 27.1 T.", "By Löwdin's projections in the DFT code, Au1's d orbitals hold 9.67 electrons, and dxy + dx²−y² − (dxz + dyz)/2 − dz² is −0.01, with z along the axis of Vzz; Au2's d orbitals hold 9.66 electrons, and dxy + dx²−y² − (dxz + dyz)/2 − dz² is −0.01, with z along the axis of Vzz. These counts move charge from anions to cations, so they compare only between sites with like neighbours, and to about 0.03 electron. A positive imbalance makes Vzz more positive, but uneven p orbitals, which aren't counted, often outweigh it.", "The isomer shift is against a source in Pt, from the density at the nucleus by a straight line that is fitted to the measured shifts of 12 sites. It misses those by nearly a fifth of their range, so the shift isn't given as a value.", "The remaining notes are on the crystal's structure and ground state.", "The magnetic order is undecided, since the lowest states are too close to rank with confidence.", "In its magnetic order, a distortion strains the crystal by up to 2.4% and shifts atoms by up to 0.03 Å, which is averaged out in the structure that is given."]}, "run_times": {"this_property": ["r²SCAN single point with electric field gradients (24 atoms, 480 k-points, spin-polarised): 8.6 min on 16 vCPUs (Intel Xeon).", "r²SCAN single point with electric field gradients on a coarser k-mesh as a check (24 atoms, 240 k-points, spin-polarised): 2.7 min on 16 vCPUs (Intel Xeon).", "r²SCAN single point (24 atoms, 240 k-points, spin-polarised): 1.9 min on 16 vCPUs (AMD EPYC).", "Together these used 3.5 vCPU-hours."]}}